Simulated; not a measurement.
{"formula": "ZnAs", "space_group": "Pbca", "property": "point defect", "of": {"defect": "interstitial H"}, "method": {"name": "HSE06 supercell at one k-point, with the atoms held where r²SCAN left them after a search in PBEsol, and corrected for its size", "program": "VASP 6.6.1, with our DFT code for the band gap and the permittivities, our DFT code for the step to the valence-band top, and pydefect 0.10.1 for the correction", "known_error": "Hydrogen's levels were 0.09 eV from measured ones on average in eight semiconductors. Any check of this hybrid's levels against measurement, here or in the notes, used r²SCAN's step from the supercell's highest filled level to the valence-band top. None was repeated with the hybrid's own step, which is used here. That step is calculated in our DFT code, and is taken to be the same in VASP."}, "notes": ["Charges from +1 to −1 were calculated, in a supercell of 64 atoms whose images lie 11.4 Å apart. There, at one mean-value k-point, away from Γ, VASP relaxed twelve defect structures with PBEsol, and then, with r²SCAN, the best at each charge that the defect held. A relaxation stops, often at its first step in the second functional, once it is predicted to gain under 4 meV more in the first or 8 meV in the second, and that gain is counted. One that runs out of steps may have up to 50 meV left. The size correction (after Kumagai and Oba) uses a static permittivity of 21 to 25 by axis.", "Only the nearest neighbours are listed, so longer bonds may be left out."], "values": {"host_band_gap_eV": 0.9, "stable_charges": [1, -1], "transition_levels": [{"charges": "+1/-1", "above_valence_band_eV": 0.63, "below_conduction_band_eV": 0.28}]}, "structure": {"cell": {"a": 5.676, "b": 7.24, "c": 7.563}, "sites": [["Zn", "8c", 0.0361, 0.1149, 0.1333], ["As", "8c", 0.1367, 0.5738, 0.8991]], "relaxed_in": "r²SCAN", "starting_structure": "a measured one from the Crystallography Open Database"}, "ground_state": {"method": "r²SCAN", "program": "our DFT code", "energy_above_hull_meV_per_atom": 23, "magnetic_order": "none"}, "notes_on_the_results": {"notes": ["VASP then ran HSE06 on three of the defect's structures and on the perfect cell, with the atoms held. Those are the states that were stable in r²SCAN or might become so, and the hybrid hasn't tested any other charge. The valence-band top is the perfect cell's highest level, moved by HSE06's own step from its k-point to the true top, and the gap of 0.9 eV is HSE06's by our DFT code. The step from the perfect cell's highest filled level to the valence-band top is 0.58 eV, by two HSE06 runs in our DFT code on r²SCAN's structures: the perfect supercell at its one k-point, and the crystal's own cell on a k-mesh. Having only one k-point shifts that level, usually downwards through the exact exchange, and counting the step from it cancels that error.", "As the Fermi level rises through the gap, the defect's charge goes from +1 to −1. (+1/−1) lies 0.63 eV above the valence-band top and 0.28 eV below the conduction-band bottom. It takes more than one electron at once (negative U), and there the charge 0 lies 0.27 eV higher by a hydrogen-like estimate.", "Counting from the valence-band top, the study from r²SCAN's energies, in the same gap, has (+1/−1) at 0.59 eV.", "At a charge of +1, it has 1 As at 1.58 Å and 1 Zn at 1.87 Å. At a charge of −1, it has 2 Zn at 1.66 to 1.83 Å.", "The remaining notes are on the crystal's structure and ground state.", "At its size, the gap in r²SCAN is typically 20 to 40% too narrow, by our tests, and can be under half the real one."]}, "run_times": {"this_property": ["Our DFT code, r²SCAN single point (16 atoms, 36 k-points): 6 s on 4 vCPUs (Intel Xeon 6975P-C).", "Our DFT code, HSE06 single point with band energies (16 atoms, 54 k-points, bands at 7 k-points): 4.7 min on 16 vCPUs (AMD EPYC).", "Our DFT code, r²SCAN single point with band energies (16 atoms, 64 k-points, bands at 4 k-points): 10 s on 4 vCPUs (Intel Xeon 6975P-C).", "Our DFT code, r²SCAN DFPT Γ-point phonons, permittivity and Born charges with their ground state (16 atoms, 72 k-points, 336-point k-mesh for the density and further k-points of its own for the field's response): 9 s on one H100 GPU.", "pydefect, finite-size charge corrections, 14 runs: 2 to 3 s each on 4 vCPUs (AMD EPYC), summing to 36 s.", "Our DFT code, HSE06 single point of the perfect supercell for the step to the valence-band top (64 atoms, 1 k-point): 13 s on 16 vCPUs (Intel Xeon).", "Our DFT code, HSE06 single point with band edges for the step to the valence-band top (16 atoms, 80 k-points): 18 s on 16 vCPUs (Intel Xeon).", "Its runs, timed or not, include those on the perfect crystal, and the semilocal search for the defect's structures."]}}